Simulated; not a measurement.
{"formula": "C3H9AsN6O4", "space_group": "P-1", "property": "band gap", "method": {"name": "HSE06, without phonons or spin–orbit coupling, but for the values that name the coupling", "program": "dft", "known_error": "In our tests on crystals of molecules or rare-gas atoms, HSE06's gap was 2 to 4.6 eV narrower than our G₀W₀'s and 3.8 narrower than one measured band gap, though 0.3 above one edge of absorption."}, "notes": ["HSE06's band edges were sought on its k-mesh, at points where the ground state's bands lie at or near their edges, and where its own levels pointed to a narrower gap. So a place that symmetry doesn't fix is usually taken from those bands, and is only rough.", "Coordinates of k are in the reciprocal axes of the conventional cell."], "caution": "The crystal's structure or ground state is in some doubt; see the notes after the results.", "structure": {"cell": {"a": 4.651, "b": 9.163, "c": 10.312, "alpha": 82.2, "beta": 87.79, "gamma": 82}, "sites": [["C", "2i", 0.0785, 0.3313, 0.3769], ["C", "2i", 0.057, 0.8699, 0.7152], ["C", "2i", 0.2353, 0.8148, 0.5167], ["H", "2i", -0.0608, 0.9049, 0.9018], ["H", "2i", 0.1884, 0.5244, 0.4248], ["H", "2i", 0.1521, 0.7463, 0.127], ["H", "2i", 0.1469, 0.0316, 0.8192], ["H", "2i", 0.2473, 0.2673, 0.2009], ["H", "2i", 0.3083, 0.4804, 0.2739], ["H", "2i", 0.2994, 0.5672, 0.8897], ["H", "2i", 0.3949, 0.7905, 0.3342], ["H", "2i", 0.4805, 0.0666, 0.5942], ["As", "2i", 0.3662, 0.3188, 0.9367], ["O", "2i", 0.1451, 0.1925, 0.9306], ["O", "2i", 0.1847, 0.4871, 0.8699], ["O", "2i", 0.345, 0.708, 0.1724], ["O", "2i", 0.4874, 0.3212, 0.0862], ["N", "2i", 0.105, 0.2437, 0.2795], ["N", "2i", 0.0276, 0.948, 0.815], ["N", "2i", 0.0892, 0.6967, 0.5187], ["N", "2i", 0.2334, 0.4439, 0.3642], ["N", "2i", 0.2303, 0.9018, 0.6132], ["N", "2i", 0.4021, 0.8464, 0.4123]], "relaxed_in": "r²SCAN+rVV10", "starting_structure": "a calculated one from the Materials Cloud three-dimensional crystals database, as copied in the data set Massive Atomic Diversity"}, "values": {"band_gap_eV": 5.65, "gap_type": "indirect", "valence_top_at": "near k = (0.39, 0.27, 0.15)", "conduction_bottom_at": "zone-boundary point k = (0, 0.5, 0.5)", "least_direct_gap_eV": 5.82, "least_direct_gap_at": "zone-boundary point k = (0, 0.5, 0.5)", "band_gap_with_spin_orbit_eV": 5.65}, "ground_state": {"method": "r²SCAN+rVV10", "program": "dft", "energy_above_hull_meV_per_atom": 53, "band_gap_eV": 4.59, "magnetic_order": "none"}, "notes_on_the_results": {"notes": ["Spin–orbit coupling doesn't change the gap in r²SCAN on this structure, and so is taken not to change HSE06's.", "The remaining notes are on the crystal's structure and ground state.", "The crystal's relaxation moved far from the starting structure."]}, "run_times": {"this_property": ["HSE06 single point with band energies (46 atoms, 12 k-points, bands at 6 k-points): 45 s on 16 vCPUs (AMD EPYC).", "r²SCAN single point, 2 runs (46 atoms): 8 s (20 k-points) and 21 s (96 k-points) on 16 vCPUs (AMD EPYC).", "r²SCAN single point with band energies, 2 runs (46 atoms, 20 k-points): 11 s (bands at 22 k-points) and 20 s (bands at 69 k-points) on 16 vCPUs (AMD EPYC).", "r²SCAN+SOC single point with band energies (46 atoms, 20 k-points, with a search for the band edges over many further k-points): 31 s on 16 vCPUs (AMD EPYC).", "Together these used 36 vCPU-minutes.", "Of these, the runs added for a study of the band edges with spin–orbit coupling (methods run: r²SCAN, r²SCAN+SOC) used 24 vCPU-minutes.", "A calculation may also rest on runs that weren't added for it."]}}